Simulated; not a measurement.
{"material": "amorphous C₅₂Si₂₆N₂₂ at 2.565 g/cm³", "family": "covalent amorphous films", "design": {"base": "C", "second": "Si", "second_percent": 26, "third": "N", "third_percent": 22, "fourth": null, "fourth_percent": 0, "packing": 84}, "nominal_atomic_percent": {"C": 52.0, "N": 22.0, "Si": 26.0}, "method": "One cell of this glass, which learned potentials quenched from the melt and DFT then relaxed. One cell's values scatter about the glass's. Springs hindered gas molecules from forming while it was hot, and where there is Si they also hinder any O from bonding to C or H. The density is an input. So fast a quench leaves far more dangling bonds than a real film has, and the composition may really crystallise or unmix. VASP then calculated the cells in r²SCAN+rVV10 at one k-point, without spin. A cell counts as relaxed if no force is over 0.15 eV/Å. A learned potential proposes how the ions follow a strain or a field, and directions in which it slides are pinned. That can leave one cell's modulus a fifth too high. The moduli are Voigt's averages, an upper bound. Neighbours are counted within 0.4 Å of the sum of their covalent radii but not across four-membered rings, and their means are over the atoms other than hydrogen. The mean bond length averages each kind of bond's median, and leaves out bonds to hydrogen. The formation energy is from the elements' crystals and molecules, whose runs had their own cutoff and k-meshes, with no correction. The electrons' responses are plain r²SCAN's. The spectrum is of independent electrons on a finer mesh, with the empty bands raised by HSE06's shift. The index is at 633 nm, from ε∞ in a finite field, with that spectrum's dispersion. A defect's absorption can pull a cell's index below √ε∞.", "check_against_measurements": {"summary": "Against measurements on deposited films, at their measured densities, this method's mean error, and its root-mean-square error in a change, were: Young's modulus 15% high and 31% (9 cases, and 4 with no value); index 31% high and 76% (10 cases, and 7 with no value); dielectric constant κ 4% low and 23% (13 cases, and 1 with no value). Over amorphous materials of all sorts, they were 1% high and 2% for 50 bond lengths, and 1% high and 13% for 53 coordination numbers. The index did no better than predicting no change. No formation energy or thermal conductivity was compared.", "properties": {"Young's modulus": {"bar": "missed, with an error in a change of 31%, against a bar of 22% and 143% for predicting no change", "least_change_taken_as_resolved": "37%"}, "dielectric constant κ": {"bar": "missed, with an error in a change of 23%, against a bar of 15% and 40% for predicting no change", "least_change_taken_as_resolved": "27%"}, "mean bond length": {"bar": "missed, with an error in a change of 2.7% among films, against a bar of 2% and 22% for predicting no change", "least_change_taken_as_resolved": "4%"}, "mean coordination number": {"bar": "missed, with an error in a change of 13% (15% among films), against a bar of 10% and 69% for predicting no change", "least_change_taken_as_resolved": "17%"}}, "failed": {"refractive index": "an error in a change of 76%, against a bar of 3.5% and 18% for predicting no change"}}, "atoms_in_the_cell": {"C": 52, "N": 22, "Si": 26}, "density_g_per_cm3": 2.565, "youngs_modulus_gpa": 227.275, "mean_coordination": 3.34, "mean_bond_length_angstrom": 1.673, "formation_energy_ev_per_atom": -0.051, "pressure_gpa": -4.248, "bulk_modulus_gpa": 126.91, "shear_modulus_gpa": 94.578, "failures": [], "structure_from_the_learned_potential": {"cubic_cell_side_angstrom": 10.249, "positions_angstrom": {"C": [[2.425, 9.151, 8.934], [3.366, 0.305, 2.026], [1.391, 2.275, 4.389], [7.031, 2.465, 6.186], [1.693, 5.556, 8.536], [3.066, 4.108, 2.859], [8.901, 7.937, 4.762], [7.914, 2.296, 8.666], [8.019, 2.219, 7.175], [3.73, 6.948, 5.903], [7.978, 8.982, 5.633], [2.831, 6.705, 0.063], [2.254, 6.734, 9.043], [2.568, 4.125, 0.081], [0.959, 3.443, 8.5], [0.95, 0.124, 7.384], [0.935, 7.928, 7.414], [8.478, 7.741, 0.676], [9.49, 4.827, 0.366], [3.517, 6.691, 2.839], [9.97, 0.292, 3.841], [0.389, 9.176, 6.816], [3.089, 7.972, 0.701], [7.346, 1.983, 4.872], [1.081, 2.117, 8.415], [9.209, 7.275, 9.697], [7.274, 0.671, 2.183], [2.917, 5.404, 0.751], [2.902, 9.225, 10.242], [0.181, 1.303, 7.606], [9.503, 6.079, 10.207], [9.395, 1.923, 6.621], [0.007, 6.812, 7.445], [6.028, 0.288, 10.151], [9.67, 3.553, 6.422], [10.183, 4.186, 7.738], [2.123, 1.36, 8.968], [0.535, 5.56, 7.749], [6.598, 0.423, 1.094], [3.087, 2.783, 2.051], [1.881, 4.303, 9.134], [3.053, 0.283, 0.64], [2.694, 1.525, 10.233], [8.996, 7.325, 8.102], [3.398, 8.03, 2.075], [0.611, 1.326, 4.049], [3.545, 9.295, 2.702], [3.369, 1.563, 2.728], [2.756, 2.812, 0.688], [3.203, 5.409, 2.097], [2.245, 0.136, 8.169], [1.963, 7.943, 8.376]], "N": [[3.619, 0.307, 5.503], [4.774, 7.991, 4.96], [6.05, 5.473, 0.589], [5.028, 4.547, 7.526], [9.62, 0.617, 0.492], [8.028, 9.851, 8.463], [6.439, 6.843, 6.677], [7.406, 5.019, 8.558], [5.642, 3.224, 2.74], [4.918, 1.747, 7.823], [5.688, 3.217, 10.115], [1.866, 8.356, 4.545], [5.428, 9.384, 7.394], [9.022, 5.857, 3.164], [6.557, 7.297, 2.601], [6.379, 7.607, 9.347], [9.318, 4.253, 5.419], [1.163, 5.577, 4.552], [8.937, 8.428, 1.811], [7.951, 3.424, 2.055], [4.276, 2.946, 5.263], [5.456, 5.328, 4.589]], "Si": [[6.421, 9.272, 8.888], [9.04, 10.204, 1.89], [9.362, 4.432, 2.196], [4.669, 3.959, 3.92], [9.647, 5.869, 4.813], [5.284, 3.0, 6.688], [4.146, 0.308, 7.198], [6.066, 1.854, 9.193], [0.285, 8.923, 4.842], [2.443, 6.719, 4.586], [6.149, 8.437, 6.107], [6.378, 3.922, 1.348], [5.249, 6.778, 3.623], [7.067, 2.309, 3.13], [8.83, 8.953, 7.282], [8.962, 0.841, 9.259], [5.096, 5.814, 6.297], [8.716, 4.02, 9.039], [3.256, 1.738, 4.588], [1.237, 4.078, 3.59], [8.277, 7.4, 3.087], [5.846, 4.653, 9.189], [8.62, 0.741, 5.183], [7.302, 6.646, 8.134], [6.733, 7.04, 0.786], [3.44, 9.149, 4.521]]}}, "structure_relaxed_by_dft": {"cubic_cell_side_angstrom": 10.249, "positions_angstrom": {"C": [[2.441, 9.137, 8.904], [3.36, 0.299, 2.013], [1.411, 2.251, 4.371], [7.061, 2.48, 6.252], [1.653, 5.565, 8.55], [3.071, 4.106, 2.847], [8.876, 7.972, 4.765], [7.98, 2.348, 8.708], [8.072, 2.262, 7.213], [3.717, 6.99, 5.898], [7.955, 9.016, 5.606], [2.826, 6.704, 0.053], [2.246, 6.735, 9.032], [2.552, 4.126, 0.084], [0.948, 3.446, 8.487], [0.978, 0.137, 7.303], [0.936, 7.923, 7.37], [8.626, 7.501, 0.678], [9.447, 4.916, 0.399], [3.518, 6.689, 2.817], [9.938, 0.302, 3.824], [0.385, 9.18, 6.769], [3.088, 7.964, 0.687], [7.303, 1.985, 4.914], [1.122, 2.119, 8.336], [9.271, 7.316, 9.564], [7.25, 0.647, 2.245], [2.909, 5.401, 0.743], [2.897, 9.213, 10.222], [0.324, 1.35, 7.411], [9.431, 6.306, 0.178], [9.442, 1.924, 6.589], [0.019, 6.821, 7.384], [6.095, 0.284, 10.171], [9.666, 3.539, 6.433], [10.182, 4.186, 7.723], [2.122, 1.354, 8.944], [0.526, 5.556, 7.731], [6.579, 0.398, 1.161], [3.099, 2.786, 2.044], [1.841, 4.306, 9.144], [3.041, 0.279, 0.629], [2.682, 1.522, 10.224], [8.994, 7.331, 8.034], [3.409, 8.021, 2.064], [0.6, 1.313, 4.042], [3.553, 9.29, 2.695], [3.378, 1.565, 2.706], [2.75, 2.814, 0.678], [3.196, 5.409, 2.091], [2.231, 0.122, 8.154], [1.984, 7.932, 8.329]], "N": [[3.613, 0.297, 5.504], [4.744, 7.973, 4.957], [6.052, 5.457, 0.593], [5.017, 4.554, 7.539], [9.587, 0.614, 0.547], [7.989, 9.85, 8.456], [6.413, 6.858, 6.672], [7.417, 5.034, 8.556], [5.63, 3.237, 2.753], [4.925, 1.73, 7.85], [5.72, 3.207, 10.11], [1.84, 8.349, 4.499], [5.406, 9.377, 7.397], [8.98, 5.82, 3.2], [6.567, 7.285, 2.586], [6.395, 7.59, 9.359], [9.347, 4.244, 5.414], [1.157, 5.563, 4.523], [9.028, 8.381, 1.856], [7.94, 3.368, 2.076], [4.268, 2.948, 5.282], [5.437, 5.34, 4.594]], "Si": [[6.372, 9.241, 8.898], [9.058, 10.125, 1.942], [9.31, 4.441, 2.143], [4.66, 3.965, 3.932], [9.64, 5.843, 4.813], [5.28, 2.998, 6.717], [4.143, 0.303, 7.203], [6.127, 1.857, 9.189], [0.271, 8.92, 4.83], [2.425, 6.706, 4.587], [6.134, 8.448, 6.094], [6.384, 3.9, 1.351], [5.253, 6.776, 3.603], [7.039, 2.302, 3.188], [8.817, 8.972, 7.266], [8.719, 0.812, 9.445], [5.068, 5.829, 6.31], [8.751, 4.09, 9.137], [3.259, 1.731, 4.588], [1.203, 4.07, 3.557], [8.304, 7.395, 3.084], [5.868, 4.66, 9.196], [8.602, 0.759, 5.187], [7.32, 6.648, 8.104], [6.782, 7.004, 0.783], [3.422, 9.139, 4.516]]}}, "run_times": ["melt and quenches on learned NEPs in LAMMPS, and an anneal on PET-MAD-S 1.6, 6 runs (100 atoms): 5,557 to 5,760 s each on 4 vCPUs (AMD EPYC).", "r²SCAN+rVV10 relaxation in VASP, 6 runs (100 atoms): 255 to 823 s each on 16 vCPUs (AMD EPYC, Intel Xeon).", "r²SCAN response to a field in VASP, with no result: 46 s on 16 vCPUs (AMD EPYC).", "r²SCAN+rVV10 elastic constants in VASP, 6 runs (100 atoms): 578 to 1,518 s each on 16 vCPUs (AMD EPYC, Intel Xeon).", "HSE06 levels in VASP, 4 runs (100 atoms): 63 to 508 s each on 16 vCPUs (AMD EPYC, Intel Xeon).", "r²SCAN optical spectrum in VASP, 4 runs (100 atoms): 386 to 500 s each on 16 vCPUs (AMD EPYC, Intel Xeon).", "r²SCAN response to a field in VASP, 3 runs (100 atoms): 1,387 to 2,911 s each on 16 vCPUs (AMD EPYC, Intel Xeon).", "r²SCAN+rVV10 force constants in VASP, 3 runs (100 atoms): 428 to 486 s each on 16 vCPUs (Intel Xeon)."]}